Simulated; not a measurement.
{"material": "HfO2 with Y on 12.5% of the cation sites and Nb on 12.5% of the cation sites, stress-free", "series": ["Fluorite oxides with 4 Y on cation sites and 4 Nb on cation sites, in a cell of 32 formula units, stress-free: the host changes", "HfO2 with 4 X on cation sites and 4 Nb on cation sites, in a cell of 32 formula units, stress-free: the element X changes", "HfO2 with n Y on cation sites and n Nb on cation sites, in a cell of 32 formula units, stress-free: the number n changes"], "method": "Plane-wave PAW DFT in our DFT code, with static nuclei, in a neutral periodic cell of 32 formula units, Hf24Y4Nb4O64. Structures were searched with the learned potential PET-MAD, which also proposed the steps, and relaxed on r²SCAN+rVV10's forces at the k-point (¼, ¼, ¼). Values in r²SCAN, PBEsol and LDA are each relaxed again in that functional, on its own lattice, and HSE06's are single points on the r²SCAN+rVV10 structures. Energies, gaps and charges are taken on four k-points that include Γ, after a search for lower electronic states, which also tries spin in the main method, and in the others if the gap is narrow. A gap is between the last filled and the first empty level there, a defect's included. The smooth cutoff is centred at 570 eV, or 510 eV in HSE06. The cell's edges are free and its angles held, but for the monoclinic phase's own. The polar phase's long axis is a, its polar and spacer layers alternate along b, and its polar axis is c. Space groups are those of the pure oxides. Each phase was tested for a plateau by relaxing its atoms further, towards 0.001 eV/Å, and then its cell if they moved, and any fall of over 0.5 meV per formula unit was kept. The cations are in one fixed quasi-random arrangement. Coordinations are Hoppe's effective ones, with their weighted bond lengths. The search for the tetragonal phase leans against forms in which Hf and Zr lose their eighth bond, and of two searches for a sevenfold phase, one that keeps it whole is preferred to one that half collapses. Two cells' levels are lined up by the mean electrostatic potential at their O atoms. There is no vibrational, surface or interface energy.", "known_errors": ["The checks against measurements give mean differences, for r²SCAN+rVV10 unless another method is named. Our marks were set beforehand. A value's is in brackets, and changes between compositions or stresses have to be within 50% of their size, with 80% going the right way.", "The polar phase's lattice constants, against measured ones of HfO2 with Ce, Y or Zr and of ZrO2: 0.6% off on 16 values (mark 1%). This met our marks.", "The HSE06 gap, against a film of Hf0.5Zr0.5O2: 6% too high on 1 value (mark 10%). This met our marks.", "The tetragonal phase's energy over the monoclinic's at 0 K, against the heats of that change in hot HfO2 and ZrO2: 28% too high on 2 values (mark 30%); the change is 98% off. This missed our marks.", "Whether the dopants with which one lab found a high remanent polarisation (Y, La, Sr, Ba, Nd, Sm and Er) favour polar over monoclinic HfO2, at 6.25%, more than those with a low one (Al, Ga, In, Mg, Co and Ni): 42 of 42 pairs go the right way. This met our marks. The order within either group wasn't tested.", "Which way HfO2's phases move with more Y, Sr, Ba, Mg or Ce, against experiment: 5 of 6 go the right way. This met our marks. The wrong one is Mg's.", "Other dopants weren't checked, nor the effects of vacancies or strain.", "VASP's r²SCAN+rVV10 differs by 6% on 23 energies (of 36 meV per formula unit on average).", "In undoped crystals, on 33 energies (of 47 meV per formula unit on average), the differences from the RPA are 6% for r²SCAN+rVV10, 33% for r²SCAN, 13% for PBEsol, 35% for LDA and 50% for HSE06.", "A doped cell's stress-free phases are searched twice, the second time harder. So a lower form may remain.", "Another quasi-random arrangement of the dopants changed 84 energies between phases by 24% on average, and 28 meV per formula unit at most."], "doubts": ["Some of these results are doubtful; see the notes after them."], "energy_over_the_polar_phase_meV_per_formula_unit": {"monoclinic (P2₁/c)": {"methods_agree_on_the_sign": "yes"}, "antipolar orthorhombic (Pbca)": {"methods_agree_on_the_sign": "yes"}, "tetragonal (P4₂/nmc)": {"methods_agree_on_the_sign": "yes"}, "non-polar orthorhombic (Pbcn)": {"methods_agree_on_the_sign": "no among these, but there is no value in LDA"}}, "lowest_of_these": {"r²SCAN+rVV10": "monoclinic", "r²SCAN": "monoclinic", "PBEsol": "monoclinic", "LDA": "monoclinic", "HSE06": "monoclinic"}, "r²SCAN+rVV10_over_the_polar_phase_in_two_other_quasi_random_arrangements_searched_once_meV_per_formula_unit": [{"monoclinic": -40.2, "antipolar": -15.6, "tetragonal": 28.6, "Pbcn": 38.0}, {"monoclinic": -32.5, "tetragonal": 22.0, "Pbcn": 24.0}], "changes": {"from": "HfO2, stress-free", "the monoclinic (P2₁/c) phase's energy over the polar phase's, in meV per formula unit": {"methods_agree_on_the_sign": "yes"}, "the antipolar orthorhombic (Pbca) phase's energy over the polar phase's, in meV per formula unit": {"r²SCAN": 6.0, "HSE06": 6.0, "methods_agree_on_the_sign": "yes"}, "the tetragonal (P4₂/nmc) phase's energy over the polar phase's, in meV per formula unit": {"r²SCAN+rVV10": -72.5, "r²SCAN": -73.8, "PBEsol": -65.4, "LDA": -61.6, "HSE06": -74.1, "methods_agree_on_the_sign": "yes"}, "the non-polar orthorhombic (Pbcn) phase's energy over the polar phase's, in meV per formula unit": {"methods_agree_on_the_sign": "yes among these, but there is no value in LDA"}, "the polar phase's gap, in eV": {"r²SCAN+rVV10": -1.53, "r²SCAN": -1.51, "PBEsol": -1.34, "LDA": -1.33, "HSE06": -1.6, "methods_agree_on_the_sign": "yes"}, "the polar phase's last filled and first empty levels, in eV": {"HSE06": [0.09, -1.52]}}, "phases": {"polar orthorhombic (Pca2₁)": {"search": "PET-MAD relaxed 51 starts, of which 50 kept this phase, and r²SCAN+rVV10 refined 2.", "r²SCAN+rVV10": {"a_b_c_A": [5.251, 5.041, 5.07], "volume_per_cation_site_A3": 33.55, "by_element": {"Y": {"bond_A": 2.254, "bader_charge_e": 2.25}, "Hf": {"bond_A": 2.132, "bader_charge_e": 2.73}, "Nb": {"coordination": 6.3, "bond_A": 2.037, "bader_charge_e": 2.88}, "O": {"coordination": 3.3, "bond_A": 2.126, "bader_charge_e": -1.34}}, "mean_anion_shifts_from_fluorite_A": {"tetragonal_along_a": 0.355, "polar_along_c": 0.285, "antipolar_along_c": 0.28}, "rms_shift_from_the_pure_phase_A": 0.1}, "r²SCAN": {"a_b_c_A": [5.271, 5.054, 5.087]}, "PBEsol": {"a_b_c_A": [5.245, 5.038, 5.066]}, "LDA": {"a_b_c_A": [5.196, 4.998, 5.021]}, "gap_eV": {"r²SCAN+rVV10": 3.45, "r²SCAN": 3.47, "PBEsol": 3.04, "LDA": 3.04, "HSE06": 4.54}}, "monoclinic (P2₁/c)": {"search": "PET-MAD relaxed 51 starts, of which 51 kept this phase, and r²SCAN+rVV10 refined 2.", "r²SCAN+rVV10": {"a_b_c_A": [5.267, 5.107, 5.211], "angles_deg": [90.0, 90.0, 99.1], "volume_per_cation_site_A3": 34.6, "by_element": {"Y": {"bond_A": 2.242, "bader_charge_e": 2.23}, "Hf": {"bond_A": 2.128, "bader_charge_e": 2.72}, "Nb": {"coordination": 6.4, "bond_A": 2.041, "bader_charge_e": 2.88}, "O": {"coordination": 3.4, "bond_A": 2.125, "bader_charge_e": -1.34}}}, "r²SCAN": {"a_b_c_A": [5.316, 5.134, 5.204], "angles_deg": [90.0, 90.0, 99.4]}, "PBEsol": {"a_b_c_A": [5.283, 5.114, 5.199], "angles_deg": [90.0, 90.0, 99.5]}, "LDA": {"a_b_c_A": [5.22, 5.065, 5.166], "angles_deg": [90.0, 90.0, 99.5]}, "gap_eV": {"r²SCAN+rVV10": 3.26, "r²SCAN": 3.24, "PBEsol": 2.83, "LDA": 2.85, "HSE06": 4.34}, "last_filled_and_first_empty_levels'_shifts_from_the_polar_phase_eV": {"HSE06": [0.02, -0.19]}}, "antipolar orthorhombic (Pbca)": {"search": "PET-MAD relaxed 51 starts, of which 51 kept this phase, and r²SCAN+rVV10 refined 2.", "r²SCAN+rVV10": {"a_b_c_A": [5.233, 5.013, 5.073], "volume_per_cation_site_A3": 33.27, "by_element": {"Y": {"coordination": 6.8, "bond_A": 2.254, "bader_charge_e": 2.24}, "Hf": {"coordination": 6.8, "bond_A": 2.135, "bader_charge_e": 2.73}, "Nb": {"coordination": 6.6, "bond_A": 2.047, "bader_charge_e": 2.88}, "O": {"coordination": 3.4, "bond_A": 2.129, "bader_charge_e": -1.34}}}, "r²SCAN": {"a_b_c_A": [5.244, 5.027, 5.088]}, "PBEsol": {"a_b_c_A": [5.229, 5.01, 5.069]}, "LDA": {"a_b_c_A": [5.188, 4.969, 5.024]}, "gap_eV": {"r²SCAN+rVV10": 3.33, "r²SCAN": 3.33, "PBEsol": 2.93, "LDA": 2.94, "HSE06": 4.43}, "last_filled_and_first_empty_levels'_shifts_from_the_polar_phase_eV": {"HSE06": [-0.05, -0.16]}}, "tetragonal (P4₂/nmc)": {"search": "PET-MAD relaxed 51 starts, of which 51 kept this phase, and r²SCAN+rVV10 refined 2.", "r²SCAN+rVV10": {"a_b_c_A": [5.098, 5.173, 5.083], "volume_per_cation_site_A3": 33.51, "by_element": {"Y": {"coordination": 7.8, "bond_A": 2.313, "bader_charge_e": 2.27}, "Hf": {"bond_A": 2.14, "bader_charge_e": 2.74}, "Nb": {"coordination": 4.4, "bond_A": 1.919, "bader_charge_e": 2.84}, "O": {"bond_A": 2.123, "bader_charge_e": -1.35}}, "rms_shift_from_the_pure_phase_A": 0.2, "share_of_Hf_and_Zr_with_eight_bonds_of_those_that_vacancies_allow": 0.79}, "r²SCAN": {"a_b_c_A": [5.109, 5.199, 5.095]}, "PBEsol": {"a_b_c_A": [5.096, 5.162, 5.079]}, "LDA": {"a_b_c_A": [5.053, 5.102, 5.037]}, "gap_eV": {"r²SCAN+rVV10": 3.66, "r²SCAN": 3.68, "PBEsol": 3.24, "LDA": 3.21, "HSE06": 4.77}, "last_filled_and_first_empty_levels'_shifts_from_the_polar_phase_eV": {"HSE06": [-0.09, 0.15]}}, "non-polar orthorhombic (Pbcn)": {"search": "PET-MAD relaxed 51 starts, of which 51 kept this phase, and r²SCAN+rVV10 refined 2.", "r²SCAN+rVV10": {"a_b_c_A": [5.701, 4.944, 5.209], "volume_per_cation_site_A3": 36.7, "by_element": {"Y": {"coordination": 5.8, "bond_A": 2.222, "bader_charge_e": 2.26}, "Hf": {"coordination": 5.8, "bond_A": 2.081, "bader_charge_e": 2.73}, "Nb": {"coordination": 5.5, "bond_A": 1.976, "bader_charge_e": 2.9}, "O": {"coordination": 2.8, "bond_A": 2.074, "bader_charge_e": -1.35}}}, "r²SCAN": {"a_b_c_A": [5.749, 4.938, 5.236]}, "PBEsol": {"a_b_c_A": [5.713, 4.937, 5.209]}, "gap_eV": {"r²SCAN+rVV10": 4.07, "r²SCAN": 4.06, "PBEsol": 3.66, "HSE06": 5.17}, "last_filled_and_first_empty_levels'_shifts_from_the_polar_phase_eV": {"HSE06": [-0.34, 0.29]}}}, "r²SCAN+rVV10_structure_of_the_polar_phase": {"cell_A": [[10.501, 0.0, 0.0], [0.0, 10.082, 0.0], [0.0, 0.0, 10.14]], "fractional_positions": {"Y": "0.0119 0.0059 0.0034; 0.4877 0.2417 0.2526; 0.5156 0.5051 0.5017; 0.7621 0.7460 0.9974", "Hf": "0.0184 0.0071 0.5011; 0.9876 0.2421 0.2534; 0.9881 0.2410 0.7524; 0.0141 0.5077 0.0007; 0.0167 0.5065 0.4998; 0.9831 0.7415 0.2528; 0.9826 0.7414 0.7475; 0.2357 0.0091 0.2482; 0.2340 0.0091 0.7509; 0.2640 0.2381 0.9975; 0.2681 0.2374 0.5003; 0.2320 0.5086 0.7550; 0.2666 0.7433 0.0009; 0.2645 0.7424 0.5016; 0.5176 0.0140 0.9987; 0.5155 0.0072 0.4968; 0.4820 0.2405 0.7492; 0.5145 0.5082 0.9992; 0.4855 0.7419 0.2507; 0.7359 0.0103 0.2500; 0.7359 0.0108 0.7500; 0.7649 0.2435 0.9987; 0.7674 0.2373 0.4969; 0.7671 0.7405 0.4979", "Nb": "0.2325 0.5095 0.2490; 0.4815 0.7440 0.7509; 0.7327 0.5110 0.2452; 0.7344 0.5075 0.7493", "O": "0.1352 0.1542 0.1314; 0.1186 0.1430 0.3765; 0.1332 0.1430 0.6256; 0.1245 0.1513 0.8712; 0.0659 0.4170 0.1883; 0.1863 0.4100 0.4219; 0.0668 0.4089 0.6787; 0.1820 0.4112 0.9326; 0.1393 0.6397 0.1285; 0.1149 0.6422 0.3761; 0.1361 0.6409 0.6250; 0.1138 0.6432 0.8769; 0.0760 0.9037 0.1914; 0.1859 0.9092 0.4349; 0.0695 0.9083 0.6788; 0.1943 0.9087 0.9266; 0.3755 0.1038 0.1200; 0.3664 0.0922 0.3787; 0.3834 0.1017 0.6263; 0.3705 0.1055 0.8727; 0.3083 0.3574 0.1797; 0.4317 0.3234 0.4460; 0.3167 0.3426 0.6831; 0.4322 0.3401 0.9344; 0.3838 0.6041 0.1273; 0.3552 0.6054 0.3704; 0.3872 0.6166 0.6360; 0.3634 0.6077 0.8776; 0.3226 0.8409 0.1769; 0.4361 0.8328 0.4326; 0.3196 0.8390 0.6847; 0.4400 0.8359 0.9223; 0.6376 0.1392 0.1197; 0.6258 0.1375 0.3795; 0.6328 0.1408 0.6259; 0.6149 0.1561 0.8748; 0.5767 0.4180 0.1744; 0.6913 0.4035 0.4118; 0.5757 0.4092 0.6968; 0.6888 0.4187 0.9285; 0.6319 0.6401 0.1308; 0.6247 0.6475 0.3713; 0.6427 0.6435 0.6339; 0.6048 0.6410 0.8674; 0.5704 0.9066 0.1755; 0.6829 0.9073 0.4313; 0.5623 0.8976 0.6798; 0.6791 0.9253 0.9214; 0.8782 0.1205 0.1317; 0.8710 0.1027 0.3771; 0.8861 0.1119 0.6249; 0.8603 0.1151 0.8698; 0.8172 0.3544 0.1824; 0.9369 0.3358 0.4357; 0.8144 0.3506 0.6823; 0.9375 0.3370 0.9356; 0.8835 0.6027 0.1284; 0.8644 0.5996 0.3721; 0.8820 0.6030 0.6216; 0.8656 0.5890 0.8651; 0.8273 0.8487 0.1864; 0.9364 0.8340 0.4352; 0.8165 0.8436 0.6760; 0.9363 0.8308 0.9161"}}, "notes_on_the_results": {"doubts": ["In LDA, the Pbcn phase relaxed to a structure nearer to the polar phase. It ended 0.09 Å rms from the pure polar phase, with 0 atoms over 0.7 Å from its sites, and 4% of the way to another variant of it."]}, "run_times": ["one phase's search with PET-MAD, and its r²SCAN+rVV10 relaxations in our DFT code, 20 runs (96 atoms): 124 to 876 s each on 8 vCPUs (AMD EPYC, Intel Xeon).", "tighter r²SCAN+rVV10 relaxations of the phases in our DFT code, 15 runs (96 atoms): 56 to 207 s each on 8 vCPUs (AMD EPYC, Intel Xeon).", "r²SCAN+rVV10 single points in our DFT code, with a search for lower electronic states and Bader charges (96 atoms): 871 s on 16 vCPUs (AMD EPYC).", "the phases, bands and saddle relaxed again in r²SCAN, in our DFT code, with steps from PET-MAD (96 atoms): 2,279 s on 8 vCPUs (AMD EPYC).", "tighter r²SCAN relaxations of the phases in our DFT code (96 atoms): 711 s on 8 vCPUs (Intel Xeon).", "r²SCAN single points in our DFT code, with a search for lower electronic states (96 atoms): 546 s on 16 vCPUs (AMD EPYC).", "the phases, bands and saddle relaxed again in PBEsol, in our DFT code, with steps from PET-MAD (96 atoms): 1,812 s on 8 vCPUs (AMD EPYC).", "tighter PBEsol relaxations of the phases in our DFT code (96 atoms): 592 s on 8 vCPUs (Intel Xeon).", "PBEsol single points in our DFT code, with a search for lower electronic states (96 atoms): 136 s on 16 vCPUs (AMD EPYC).", "the phases, bands and saddle relaxed again in LDA, in our DFT code, with steps from PET-MAD (96 atoms): 3,545 s on 8 vCPUs (AMD EPYC).", "tighter LDA relaxations of the phases in our DFT code (96 atoms): 156 s on 8 vCPUs (AMD EPYC).", "LDA single points in our DFT code, with a search for lower electronic states (96 atoms): 106 s on 16 vCPUs (AMD EPYC).", "HSE06 single points in our DFT code, with a search for lower electronic states (96 atoms): 83 s on one H200.", "r²SCAN+rVV10 single points in our DFT code, with a search for lower electronic states, 3 runs (96 atoms): 177 to 277 s each on 16 vCPUs (AMD EPYC).", "HSE06 single points in our DFT code, with a search for lower electronic states (96 atoms): 82 s on one H100."]}